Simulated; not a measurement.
{"formula": "Cs2(PF6)F2", "space_group": "C2/m", "property": "electric field gradients and quadrupole couplings", "method": {"name": "r²SCAN", "program": "dft", "known_error": "In our tests on 74 crystals, none a known magnet or with a U, 83 quadrupole couplings lay typically 10% from the measured ones, but small ones can be far off, and in four salts with nearly degenerate d orbitals Fe's Mössbauer splittings were mostly 1.6 to 3 times too large."}, "notes": ["The gradients are for atoms at rest. Vzz is the tensor's principal value of largest size. A coupling is the size of eQVzz/h, for the isotope's tabulated quadrupole moment Q (Stone, IAEA, INDC(NDS)-0833, 2021). A site's number counts its element's sites in the structure's order.", "The gradients are those of the magnetic state, whose order, uneven filling of the orbitals or slight distortion can give a site a gradient or an asymmetry that the structure's symmetry forbids. Where it makes a site's atoms differ, the largest is given. An NQR line leaves out the hyperfine field of that order, which would split it.", "The remaining notes are on the crystal's structure and ground state.", "Where the moments lie on non-metals, the gap in r²SCAN can be far narrower than a hybrid functional's.", "r²SCAN can choose the wrong magnetic order, or give one to a crystal that really has none."], "caution": "Some of these results are doubtful; see the notes after them.", "structure": {"cell": {"a": 11.524, "b": 8.286, "c": 5.325, "beta": 112.94}, "sites": [["Cs", "4i", 0.3177, 0, 0.7157], ["P", "2a", 0, 0, 0], ["F", "4i", 0.071, 0, 0.794], ["F", "4i", 0.4332, 0, 0.3147], ["F", "8j", 0.0958, 0.1384, 0.182]], "relaxed_in": "r²SCAN", "starting_structure": "a calculated one from the Alexandria database"}, "values": {"sites": {"Cs": {"Vzz_1e21_V_per_m2": -8.23, "asymmetry": 0.83, "Vzz_axis": "at 21° to its shortest bond (to F)", "isotope": "133Cs", "quadrupole_coupling_size_MHz": 0.682, "highest_NQR_line_MHz": 0.135}, "P": {"Vzz_1e21_V_per_m2": -1.09, "asymmetry": 0.08}, "F1": {"Vzz_1e21_V_per_m2": 19.5, "asymmetry": 0.0}, "F2": {"Vzz_1e21_V_per_m2": 25.6, "asymmetry": 0.06}, "F3": {"Vzz_1e21_V_per_m2": 19.2, "asymmetry": 0.05}}}, "ground_state": {"method": "r²SCAN", "program": "dft", "energy_above_hull_meV_per_atom": 48, "magnetic_order": "ferromagnetic", "kind_of_order_is_decided_in_this_method": false}, "notes_on_the_results": {"notes": ["Where the asymmetry is near 1, Vzz's sign and axis say little.", "The remaining notes are on the crystal's structure and ground state.", "The magnetic order is undecided, since the lowest states are too close to rank with confidence."]}, "run_times": {"this_property": ["r²SCAN single point with electric field gradients (11 atoms, 180 k-points, spin-polarised): 19 s on 16 vCPUs (Intel Xeon)."]}}